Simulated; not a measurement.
{"formula": "InAlN2", "space_group": "Pna2_1", "property": "pair of antisites", "of": {"defect": "Al and In on each other's sites", "charge": 0}, "method": {"name": "r²SCAN supercell, relaxed in a fixed cell", "program": "dft", "known_error": "It wasn't checked against measurement; in seven tests a larger cell changed it by up to 0.34 eV, and may change it by more where the two atoms aren't neighbours or leave their sites."}, "notes": ["Two nearby atoms of unlike elements, from among Al and In, were exchanged in a supercell of 64 atoms that repeats every 10.3 Å, and all atoms were relaxed in the fixed cell.", "Only the neutral defect was calculated, though in a crystal with a gap a charged one may cost less.", "The remaining notes are on the crystal's structure and ground state.", "The gap in r²SCAN is typically 20 to 30% too narrow, by our tests."], "structure": {"cell": {"a": 5.714, "b": 6.646, "c": 5.359}, "sites": [["In", "4a", 0.0908, 0.1235, 0], ["Al", "4a", 0.0761, 0.6256, 0.0028], ["N", "4a", 0.0596, 0.6032, 0.3545], ["N", "4a", 0.1042, 0.147, 0.4061]], "relaxed_in": "r²SCAN", "starting_structure": "a calculated one from the Materials Project"}, "values": {"energy_to_exchange_two_nearby_atoms_eV": 0.68}, "ground_state": {"method": "r²SCAN", "program": "dft", "energy_above_hull_meV_per_atom": 14, "magnetic_order": "none"}, "notes_on_the_results": {"notes": ["The cheapest pair is Al–In (3.31 Å), whose exchange takes 0.68 eV.", "The mean distance to the atoms that were nearest to each site goes from 1.90 to 2.12 Å with In on Al's site (4 N) and from 2.17 to 1.94 Å with Al on In's site (4 N). The only distance that shortens by 0.4 Å or more, to under 3.6 Å, is N–N, from 3.63 to 3.14 Å.", "The crystal's gap in r²SCAN is 2.04 eV, and the swap leaves no level deep in it, and no free electrons or holes.", "A learned potential (PET-OMat) gave DFT its first guesses, and found no other low minimum by pushing the atoms around this pair, leaving aside any in which it goes back. Also relaxed: Al–In (3.34 Å), 0.03 eV higher; Al–In (3.37 Å), 0.04 eV higher; Al–In (3.23 Å), 0.08 eV higher; Al–In (3.30 Å), 0.10 eV higher; Al–In (3.27 Å), 0.12 eV higher."]}, "run_times": {"this_property": ["The learned potential PET-OMat, relaxations of a supercell with an antisite pair (64 atoms, 6 defect positions): 27 s on 16 vCPUs (Intel Xeon).", "r²SCAN relaxation in a fixed cell, 3 runs (64 atoms, 2×2×2 k-mesh, 4 steps): 42 to 51 s each on 4 vCPUs (Intel Xeon), summing to 2.4 min.", "r²SCAN relaxation in a fixed cell, 3 runs (64 atoms, 2×2×2 k-mesh, 4 steps): 13 to 24 s each on 16 vCPUs, summing to 54 s.", "r²SCAN relaxation in a fixed cell (64 atoms, 2×2×2 k-mesh, 5 steps): 3 s on one H100 GPU.", "r²SCAN single point, 7 runs (64 atoms): from 17 s (2×2×2 k-mesh, spin-polarised) to 39 s (3×3×3 k-mesh) on 16 vCPUs, summing to 3.5 min.", "r²SCAN single point, 12 runs: from 6 s (16 atoms, 32 k-points) to 3.2 min (64 atoms, 2×2×2 k-mesh, spin-polarised) on 4 vCPUs, summing to 15 min.", "r²SCAN single point (64 atoms, 3×3×3 k-mesh): 4 s on one H100 GPU.", "Together these used 2.4 vCPU-hours and 7 s of an H100.", "Its runs, timed or not, include those on the perfect crystal."]}}